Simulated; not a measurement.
{"formula": "BeZnGe2As4", "space_group": "I-4", "property": "point defect", "of": {"defect": "Ge vacancy", "site": ["Ge", "2b", 0, 0, 0.5]}, "method": {"name": "r²SCAN supercell at one k-point, searched from several starting structures in PBEsol, corrected for its size, and set against HSE06's band edges", "program": "VASP 6.6.1, with our DFT code for the band edges and the permittivity, and pydefect 0.10.1 for the correction"}, "caution": "Some of these results are doubtful; see the notes after them.", "values": {"host_band_gap_eV": 1.3, "stable_charges": [0, -3], "further_charges_may_be_stable": true, "transition_levels": [{"charges": "0/-3", "above_valence_band_eV": 1.14, "below_conduction_band_eV": 0.17}], "formation_energy_with_fermi_level_at_valence_band_top_eV": {"+2": 2.21, "+1": 1.88, "0": 1.72, "-2": 4.29, "-3": 5.13, "-4": 6.52}, "formation_energy_with_fermi_level_in_mid_gap_eV": 1.72, "growth_for_these_energies": {"favours_the_defect": "most", "chemical_potentials_from_elements_at_0_K_eV": {"Ge": -0.24}, "in_equilibrium_with": ["the phases into which the crystal would decompose, in its place", "solid ZnGeAs₂ from the Materials Project", "solid ZnAs₂ from the Materials Project"]}, "opposite_growth": {"chemical_potentials_from_elements_at_0_K_eV": {"Ge": 0.0}, "in_equilibrium_with": ["the phases into which the crystal would decompose, in its place", "elemental Ge"], "adds_to_formation_energy_eV": 0.25}, "unpaired_electrons": {"0": 0, "-3": 1}, "capture_of_a_carrier": {"charge_before": -3, "captures": "hole", "zero_phonon_line_eV": 0.83, "relaxation_energy_eV": 0.09, "mean_phonon_energy_meV": 24, "huang_rhys_factor": 3.9, "classical_barrier_to_nonradiative_capture_eV": 1.46, "emission_peak_if_radiative_eV": 0.74, "emission_width_at_300_K_eV": 0.17}}, "structure": {"cell": {"a": 5.53, "c": 11.049}, "sites": [["Be", "2a", 0, 0, 0], ["Zn", "2c", 0, 0.5, 0.25], ["Ge", "2b", 0, 0, 0.5], ["Ge", "2d", 0, 0.5, 0.75], ["As", "8g", 0.2363, 0.2369, 0.12]], "relaxed_in": "r²SCAN", "starting_structure": "a calculated one from the Open Quantum Materials Database"}, "ground_state": {"method": "r²SCAN", "program": "our DFT code", "energy_above_hull_meV_per_atom": 9, "magnetic_order": "none"}, "notes_on_the_results": {"notes": ["Charges from +2 to −4 were calculated, in a supercell of 48 atoms whose images lie 10.3 Å apart. There, at one mean-value k-point, away from Γ, VASP relaxed 35 defect structures with PBEsol, and then, with r²SCAN, the best at each charge that the defect held. A relaxation stops, often at its first step in the second functional, once it is predicted to gain under 4 meV more in the first or 8 meV in the second, and that gain is counted. One that runs out of steps may have up to 50 meV left. The size correction (after Kumagai and Oba) uses a static permittivity of 13.4 to 13.7 by axis. Of two sites it is on the one that is lowest at a charge of −4, by 0.20 eV in PBEsol. Its other charges were started only there, and on another site its levels may differ.", "Aligned by the mean electrostatic potential, HSE06's valence-band top lies 0.19 eV below r²SCAN's, and its conduction-band bottom 0.20 eV above r²SCAN's, whose gap is 0.91 eV with the supercell's settings. Unless it is said below, a deep level stays put while those edges move, so its depth changes by that edge's shift.", "The level (0/−3) takes more than one electron at once (negative U), and there the charge −1 lies 1.03 eV higher and −2 lies 0.30 eV higher. No positive state was found to be stable in the gap (though the crossing (+1/0) lies only 0.17 eV inside the valence band).", "At a charge of −3, with one unpaired electron and 42% of the atoms' spin on two As, its 4 nearest As (at first 2.45 Å away) move about 0.2 Å inwards. At a charge of 0, one As atom nearby moves 2.3 Å, into the empty site, and then has 3 As at 2.49 Å.", "At a charge of +2 it or the atoms near it can rearrange, but the best such structure that was found misses being stable by 0.49 eV where it comes nearest: one As atom nearby moves 2.2 Å, into the empty site, and then has 3 As at 2.47 to 2.50 Å.", "These energies put the crystal 9 meV per atom above its competing phases of other formulas, which is within the functional's error, so it is taken as level with them, which narrows the chemical potentials' range or fixes them.", "At a charge of −3 the defect can capture a hole from the valence-band top, which frees 0.83 eV. The atoms then move, by 1.9 amu^½ Å in mass-weighted distance, and give 0.09 eV to phonons, so the emission peaks at 0.74 eV. By the forces that set off that motion, the phonons' mean energy is 24 meV, and so the Huang–Rhys factor is 3.9. That makes the band 0.11 eV wide at half its height in the cold, and 0.17 eV at 300 K. The two states' parabolas cross 1.5 eV up, which is the classical barrier to capture without light. Any error in HSE06's gap passes into these energies. This capture is at the level (−2/−3), 0.83 eV above the valence-band top and 0.47 eV below the conduction-band bottom. That isn't among the levels above, since the state at a charge of −2 misses being stable by 0.30 eV where it comes nearest. In that state, with two unpaired electrons and 49% of the atoms' spin on three As, its 4 nearest As (at first 2.45 Å away) move about 0.2 Å inwards. Stiff modes rule the phonons' mean energy, so the Huang–Rhys factor is a lower bound. In our tests in GaN, this method's emission peaks were 0.15 to 0.9 eV too low.", "At a charge of −2 or above, the vacancy's holes can bond the anions around it in many ways. So further starting structures brought those anions together, or moved one towards the empty site. The most promising new structures, if any, were also relaxed in r²SCAN, and count where it finds them clearly lower. A still lower one isn't ruled out. That near the conduction-band bottom, and at so high a charge, (0/−3) may not lie in the gap at all, given the error of the correction for the cell's size.", "With the Fermi level at the conduction-band bottom, Be on Ge's site and a distant vacancy of Be together cost 2.2 eV less, so there this vacancy may turn into such a pair. The closed shell at a charge of −4 didn't come out stable, but may be, since in r²SCAN the size correction and the valence-band top's move to HSE06's come to over two thirds of its level's height.", "These numbers aren't settled, and are only for information. With the Fermi level at the valence-band top, the formation energy came out at 3.89 eV at a charge of −1.", "At a charge of +1 and −4, where it isn't stable, the last carriers may be the band's own, which only so small a cell holds near the defect. The size correction reaches 2.9 eV, so the energy at a charge of −3 and −4 is less sure. The level (0/−3) lies inside r²SCAN's own conduction band, and would leave the gap if it moved with that edge to HSE06's. Each charge's spin was chosen at a k-point that splits degenerate levels, and in PBEsol unless another came close there, so a higher one may be the true one. At a charge of 0 it has in effect become As on Ge's site beside a vacancy of As. No barrier to that change was calculated, so a plain vacancy may persist, with other levels. Only the nearest neighbours are listed, so longer bonds may be left out.", "The remaining notes are on the crystal's structure and ground state.", "At its size, the gap in r²SCAN is typically 20 to 40% too narrow, by our tests, and can be under half the real one."], "on_the_method": {"known_error": "This sort of defect wasn't checked systematically, but donors' levels deeper than 0.1 eV were 0.4 eV from measured ones on average, and anion vacancies' 0.6 eV; formation energies were 0.5 eV off for Schottky and Frenkel pairs, nearly all in halides, and a like calculation of neutral oxygen vacancies was 0.8 eV off."}}, "run_times": {"this_property": ["Our DFT code, r²SCAN single point (8 atoms, 4×4×4 k-mesh): 8 s on 4 vCPUs (AMD EPYC).", "Our DFT code, HSE06 single point with band energies (8 atoms, 5×5×5 k-mesh, bands at 3 k-points): 98 s on 16 vCPUs (AMD EPYC).", "Our DFT code, r²SCAN single point with band energies (8 atoms, 128 k-points, bands at 4 k-points): 11 s on 4 vCPUs (AMD EPYC).", "Our DFT code, r²SCAN DFPT Γ-point phonons, permittivity and Born charges with their ground state (8 atoms, 128 k-points, 432-point k-mesh for the density and further k-points of its own for the field's response): 2.1 min on 16 vCPUs (AMD EPYC).", "pydefect, finite-size charge corrections, 36 runs: 2 to 4 s each on 4 vCPUs, summing to 97 s.", "Its runs, timed or not, include those on the perfect crystal, and any on an element, but not those behind its hull of competing phases."]}}